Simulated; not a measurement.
{"formula": "Ag2GaAlTe4", "space_group": "I-4", "property": "point defect", "of": {"defect": "Si on Ga's site"}, "method": {"name": "r²SCAN+rVV10 supercell at one k-point, searched from several starting structures in PBEsol, corrected for its size, and set against HSE06's band edges", "program": "VASP 6.6.1, with our DFT code for the band edges and the permittivity, and pydefect 0.10.1 for the correction", "known_error": "Twenty donors' levels were 0.15 eV from measured ones on average, but the seven deeper than 0.1 eV were 0.4 off and the worst 1.4; formation energies were 0.5 eV off for Schottky and Frenkel pairs, nearly all in halides, and a like calculation of neutral oxygen vacancies was 0.8 eV off."}, "notes": ["Charges from +1 to −1 were calculated, in a supercell of 48 atoms whose images lie 11.7 Å apart. There, at one mean-value k-point, away from Γ, VASP relaxed nine defect structures with PBEsol, and then, with r²SCAN+rVV10, the best at each charge that the defect held. A relaxation stops, often at its first step in the second functional, once it is predicted to gain under 4 meV more in the first or 8 meV in the second, and that gain is counted. One that runs out of steps may have up to 50 meV left. The size correction (after Kumagai and Oba) uses a static permittivity of 10.6 to 10.8 by axis.", "Only the nearest neighbours are listed, so longer bonds may be left out.", "The remaining notes are on the crystal's structure and ground state.", "r²SCAN+rVV10 puts Cu's and Ag's filled d levels too high, so such a compound's gap is typically 0.6 to 1.1 eV too narrow, and can close.", "With spin–orbit coupling a gap in r²SCAN+rVV10 is usually too narrow, so it needn't be nearer the real one than the gap without."], "caution": "Some of these results are doubtful; see the notes after them.", "structure": {"cell": {"a": 6.339, "c": 12.021}, "sites": [["Ag", "2a", 0, 0, 0], ["Ag", "2c", 0, 0.5, 0.25], ["Ga", "2b", 0, 0, 0.5], ["Al", "2d", 0, 0.5, 0.75], ["Te", "8g", 0.2305, 0.25, 0.6254]], "relaxed_in": "r²SCAN+rVV10", "starting_structure": "a calculated one from the Open Quantum Materials Database"}, "values": {"host_band_gap_eV": 1.64, "stable_charges": [1, -1], "further_charges_may_be_stable": true, "transition_levels": [{"charges": "+1/-1", "above_valence_band_eV": 1.22, "below_conduction_band_eV": 0.42}], "formation_energy_with_fermi_level_at_valence_band_top_eV": {"+1": -0.07, "0": 1.2, "-1": 2.37}, "formation_energy_with_fermi_level_in_mid_gap_eV": 0.75, "growth_for_these_energies": {"favours_the_defect": "most", "chemical_potentials_from_elements_at_0_K_eV": {"Si": 0.0, "Ga": -0.83}, "in_equilibrium_with": ["elemental Si", "solid AgAlTe₂ from the Materials Project", "solid Ag₂Te from the Materials Project", "solid AgGaSiTe₄ from our own calculations"]}, "capture_of_a_carrier": {"charge_before": -1, "captures": "hole", "zero_phonon_line_eV": 1.17, "relaxation_energy_eV": 0.68, "mean_phonon_energy_meV": null, "huang_rhys_factor": null, "classical_barrier_to_nonradiative_capture_eV": null, "emission_peak_if_radiative_eV": 0.49, "emission_width_at_300_K_eV": 0.44}}, "ground_state": {"method": "r²SCAN+rVV10", "program": "our DFT code", "energy_above_hull_meV_per_atom": 1, "magnetic_order": "none"}, "notes_on_the_results": {"notes": ["Aligned by the mean electrostatic potential, HSE06's valence-band top lies 0.29 eV below r²SCAN+rVV10's, and its conduction-band bottom 0.18 eV above r²SCAN+rVV10's, whose gap is 1.18 eV with the supercell's settings. These values leave out spin–orbit coupling, which narrows the ground state's gap by 0.17 eV. Unless it is said below, a deep level stays put while those edges move, so its depth changes by that edge's shift.", "The level (+1/−1) takes more than one electron at once, but there the charge 0 lies 0.05 eV higher, so near that a negative U isn't shown.", "At a charge of +1, it has 4 Te at 2.56 Å, where Ga had 4 Te at 2.63 Å. At a charge of −1, it has 3 Te at 2.70 Å, 2 Ag at 2.75 to 3.12 Å and 1 Al at 3.21 Å, where Ga had 4 Te at 2.63 Å (of which 1 Te is now 4.28 Å away), and lies 1.9 Å off the site.", "At a charge of −1 the defect can capture a hole from the valence-band top, which frees 1.17 eV. The atoms then rearrange, by 13.2 amu^½ Å in mass-weighted distance, and give 0.68 eV to phonons, so the emission peaks at 0.49 eV. Of that relaxation, 0.03 eV is the correction for the cell's size, mostly for the ions' polarisation beyond it. The motion and its forces are only those within the cell. An atom moves by 1.5 Å or more, so that distance is too long if a like site lies nearer. By the forces that set off that motion, the phonons' mean energy is 9 meV, and so the Huang–Rhys factor is 77. That makes the band 0.18 eV wide at half its height in the cold, and 0.44 eV at 300 K. The two states' parabolas cross 0.09 eV up, which is the classical barrier to capture without light. Any error in HSE06's gap passes into these energies. This capture is at the level (0/−1), 1.17 eV above the valence-band top and 0.47 eV below the conduction-band bottom. That isn't among the levels above, since the state at a charge of 0 misses being stable by 0.05 eV where it comes nearest. In that state, with one unpaired electron and 79% of the atoms' spin on one Si and four Te, it has 4 Te at 2.66 Å, where Ga had 4 Te at 2.63 Å. One pair of parabolas doesn't describe so long a move, so the phonons' energy, the Huang–Rhys factor and the barrier can't be trusted. In our tests in GaN, this method's emission peaks were 0.15 to 0.9 eV too low.", "These further numbers aren't settled. At a charge of 0 the search for a trapped electron found one that is bound by 0.42 eV, but only 22% of it lies on its leading atom. The distortion that traps the electron costs 0.27 eV, so that its light would peak at 0.95 eV.", "With the Fermi level less than 0.07 eV above the valence-band top its energy is below zero, so it would form until it had pushed the Fermi level back."]}, "run_times": {"this_property": ["Our DFT code, r²SCAN single point, 2 runs (8 atoms): 11 s (36 k-points) and 14 s (144 k-points) on 4 vCPUs.", "Our DFT code, r²SCAN single point with band energies, 3 runs (8 atoms): from 9 s (75 k-points, bands at 4 k-points) to 19 s (36 k-points, bands at 62 k-points) on 4 vCPUs (AMD EPYC), summing to 39 s.", "Our DFT code, HSE06 single point with band energies (8 atoms, 75 k-points, bands at 4 k-points): 2.1 min on 16 vCPUs (AMD EPYC).", "Our DFT code, r²SCAN DFPT Γ-point phonons, permittivity and Born charges with their ground state (8 atoms, 5×5×5 k-mesh, 7×7×7 k-mesh for the density and further k-points of its own for the field's response): 86 s on 16 vCPUs (AMD EPYC).", "pydefect, finite-size charge corrections, 12 runs: 2 s each on 4 vCPUs (Intel Xeon), summing to 24 s.", "Its runs, timed or not, include those on the perfect crystal, and any on an element, but not those behind its hull of competing phases."]}}